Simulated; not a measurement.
{"formula": "NaTlGa2Cl8", "space_group": "R-3", "property": "electric field gradients and quadrupole couplings", "method": {"name": "r²SCAN+rVV10", "program": "dft", "known_error": "In our tests on 74 crystals, 83 quadrupole couplings of various elements lay typically 10% from the measured ones, and within 25% four times in five, though small ones can be far off."}, "notes": ["The gradients are for atoms at rest. Vzz is the tensor's principal value of largest size. A coupling is the size of eQVzz/h, for the isotope's tabulated quadrupole moment Q (Stone, IAEA, INDC(NDS)-0833, 2021). A site's number counts its element's sites in the structure's order.", "Spin–orbit coupling is left out, which can move the gradients at and beside Tl. In our tests it moved some heavy elements' by next to nothing, and Bi's in Bi₂Se₃ by over half.", "We haven't compared a gradient at Tl with measurement, so the known error doesn't cover it.", "The remaining notes are on the crystal's structure and ground state.", "Without spin–orbit coupling, the gap in r²SCAN+rVV10 of a halide of Tl or Pb is typically about 10% too narrow.", "With spin–orbit coupling a gap in r²SCAN+rVV10 is usually too narrow, so it needn't be nearer the real one than the gap without."], "structure": {"cell": {"a": 6.339, "c": 26.901}, "sites": [["Na", "3a", 0, 0, 0], ["Tl", "3b", 0, 0, 0.5], ["Ga", "6c", 0, 0, 0.2474], ["Cl", "6c", 0, 0, 0.1664], ["Cl", "18f", -0.0065, 0.3536, 0.9394]], "relaxed_in": "r²SCAN+rVV10", "starting_structure": "a calculated one from the Alexandria database"}, "values": {"sites": {"Na": {"Vzz_1e21_V_per_m2": -0.098, "asymmetry": 0.0, "isotope": "23Na", "quadrupole_coupling_size_MHz": 0.248, "highest_NQR_line_MHz": 0.124}, "Tl": {"Vzz_1e21_V_per_m2": -2.26, "asymmetry": 0.0}, "Ga": {"Vzz_1e21_V_per_m2": -0.36, "asymmetry": 0.0, "isotope": "69Ga", "quadrupole_coupling_size_MHz": 1.5, "highest_NQR_line_MHz": 0.749}, "Cl1": {"Vzz_1e21_V_per_m2": 16.2, "asymmetry": 0.0, "Vzz_axis": "along c (towards a neighbouring Ga)", "isotope": "35Cl", "quadrupole_coupling_size_MHz": 32.1, "highest_NQR_line_MHz": 16.0}, "Cl2": {"Vzz_1e21_V_per_m2": 16.7, "asymmetry": 0.25, "Vzz_axis": "towards a neighbouring Ga", "isotope": "35Cl", "quadrupole_coupling_size_MHz": 32.9, "highest_NQR_line_MHz": 16.6}}}, "ground_state": {"method": "r²SCAN+rVV10", "program": "dft", "energy_above_hull_meV_per_atom": 0, "magnetic_order": "none"}, "notes_on_the_results": {"notes": ["By Löwdin's projections, Cl1's p orbital along the axis of Vzz holds 1.62 electrons, and the two across it 1.89 each on average; Cl2's p orbital along the axis of Vzz holds 1.63 electrons, and the two across it 1.91 each on average. These counts move charge from anions to cations, so they compare only between sites with like neighbours, and to about 0.03 electron. In our tests such counts followed large changes of a gradient, but not always those of about 10%."]}, "run_times": {"this_property": ["r²SCAN+rVV10 single point with electric field gradients (12 atoms, 196 k-points): 13 s on 16 vCPUs (Intel Xeon).", "r²SCAN+rVV10 single point (12 atoms, 196 k-points): 18 s on 16 vCPUs (Intel Xeon).", "Together these used 8.3 vCPU-minutes."]}}